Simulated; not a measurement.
{"formula": "K2U3N6", "space_group": "C2/m", "property": "Bader charges", "method": {"name": "r²SCAN, with Bader's analysis of the density", "program": "our DFT code", "known_error": "In our tests on over 100 crystals, our DFT code's and VASP's mean charges of an element differed by 0.01 e in the median, and by about 0.3 e at most, in perchlorates, where our DFT code's match a calculation with all the electrons."}, "notes": ["Sites are numbered by element in the order of the structure's list, and are given only where an element's atoms differ by 0.05 e or more.", "A Bader charge is not an oxidation state: in a salt it's usually smaller, and in an alloy it also counts how the atoms share the space.", "Our own script averages the atoms' charges, and gives any maximum of the density on a bond between two like atoms of a non-metal or metalloid to those atoms.", "The values leave out spin–orbit coupling.", "The remaining notes are on the crystal's structure and ground state.", "A partly filled 5f shell has several states in r²SCAN, and a calculation can end in one that is up to 0.1 eV per atom above the lowest, with another gap and another ranking of the magnetic orders. In our tests against measurement, r²SCAN bound U₂N₃ too strongly, by 0.12 to 0.15 eV per atom, though it had UN's formation energy right.", "The ground state's moments on uranium are the spins alone, without the orbital moments that spin–orbit coupling brings. The real moments on uranium, and their order, may be quite different, or they may vanish.", "r²SCAN puts the filled 5f levels of uranium too high and the empty ones too low, so the real gap may be much wider than r²SCAN's.", "The ground state's two gaps alone don't show whether spin–orbit coupling has inverted the bands.", "With spin–orbit coupling a gap in r²SCAN is usually too narrow, unless the bands are inverted, so it needn't be nearer the real one than the gap without.", "r²SCAN can choose the wrong magnetic order, or give one to a crystal that really has none."], "structure": {"cell": {"a": 6.07, "b": 10.587, "c": 6.747, "beta": 106.88}, "sites": [["K", "4g", 0, 0.1666, 0], ["U", "2c", 0, 0, 0.5], ["U", "4h", 0, 0.333, 0.5], ["N", "4i", 0.2655, 0, 0.352], ["N", "8j", 0.2108, 0.1674, 0.6504]], "relaxed_in": "r²SCAN", "starting_structure": "a calculated one from the Alexandria database"}, "values": {"mean_charges_e": {"K": 0.81, "U": 2.42, "N": -1.48}, "charges_of_unlike_sites_e": {"U1": 2.49, "U2": 2.39}, "mean_basin_volumes_Å3": {"K": 21.8, "U": 17.3, "N": 17.7}}, "ground_state": {"method": "r²SCAN", "program": "our DFT code", "energy_above_hull_meV_per_atom": 47, "magnetic_order": "antiferromagnetic"}, "notes_on_the_results": {"notes": ["The basins leave out 3% of the cell, where the density is under 0.001 electrons per bohr³."]}, "run_times": {"this_property": ["Our DFT code, r²SCAN single point with Bader charges (11 atoms, 192 k-points, spin-polarised): 80 s on 16 vCPUs (Intel Xeon)."]}}